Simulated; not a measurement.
{"material": "amorphous SiO₂/largely crystalline HfO₂ with an oxide layer of 75% La and 25% Al", "family": "dipole layers between amorphous silica and largely crystalline hafnia", "design": {"dopant": "La", "codopant": "Al", "share": 25}, "added_cations_1e14_per_cm2": {"Al": 1.81, "La": 5.44}, "method": "Learned potentials made this structure. NEP89 quenched the two films, and PET-MAD relaxed them, and then, with every mass set to 25 u, melted the middle of the stack at 5000 K, held it at 3200 K for 4.5 ps, cooled it to 1400 K in 9 ps and then to 100 K, and relaxed it. r²SCAN at 500 eV (PAW, Γ point, dipole correction) then relaxed it for up to 12 steps, towards 0.12 eV/Å. Atoms tagged 0 stayed where the potentials put them, and those tagged 2 moved as one body. The undoped stacks' and crystalline oxides' values were calculated beforehand in the DFT code, with the same PAW files. A threshold shift is the vacuum step of a blank, which is the same stack with a layer of HfO₂, less this stack's.", "check_against_measurements": "This method missed its check: for six elements, differences between mean shifts were 0.32 V off, where 0.25 was allowed and predicting no change gives 0.44. That supports a large change's direction, and not its size. The other quantities are unchecked. Measured with Al alone, in other stacks: +40 mV for each 10¹⁴/cm² (Suarez-Segovia et al., IEEE Electron Device Letters), and +0.12 V for 0.56 nm of its oxide (Zheng et al., IEEE Transactions on Electron Devices, 2022).", "limits": "There is no silicon channel, gate metal or fixed charge, and the layer was put at the interface by hand. The potentials have no explicit long-range electrostatics. PET-MAD's energies favour large dipoles more than r²SCAN's do, so it probably exaggerates differences between layers. The slab's free faces can set its gap. The melt's height is fixed by an assumed volume for each oxide, which the added thickness mostly repeats.", "note": "This is one small glass. Its step scatters from glass to glass by 0.6 to 1.2 V, depending on the layer, so only the mean of many is a prediction. A state's shares are as the DFT code divides it among the atoms, and another division would give other shares.", "zero_of_the_shifts": "The blank only adds HfO₂ to HfO₂, which should shift nothing, yet its vacuum step lies 0.26 ± 0.05 V from that of the stack with no layer, for an unknown cause. So the zero of these shifts is unsure by about that much, and those from the blank were mostly more negative than the measured ones.", "threshold_shift_of_all_cells_V": {"mean": -0.486, "standard_error": 0.073, "cells": 128, "mean_from_the_stack_with_no_layer": -0.221}, "r2SCAN": {"vacuum_step_hafnia_less_silica_eV": -0.569, "slab_gap_eV": 4.172, "highest_filled_state_shares": {"O": 0.94, "Si": 0.0, "Hf": 0.04, "La": 0.02, "Al": 0.0}, "lowest_empty_state_shares": {"O": 0.45, "Si": 0.03, "Hf": 0.28, "La": 0.24, "Al": 0.01}, "threshold_shift_V": -0.931, "largest_force_left_eV_per_angstrom": 0.113, "dopants": {"Al": {"effective_coordination_number": 3.97, "oxygen_bond_angstrom": 1.776, "share_of_its_oxygens_on_Si": 0.38, "share_of_its_oxygens_on_Hf": 0.5}, "La": {"effective_coordination_number": 5.75, "oxygen_bond_angstrom": 2.474, "share_of_its_oxygens_on_Si": 0.34, "share_of_its_oxygens_on_Hf": 0.79}}, "Si_O_Si_bridges": 42, "oxygens_on_one_Si": 12, "O_O_bonds": 0}, "structure_from_the_learned_potentials": {"cell_angstrom": [10.5, 10.5, 29.0], "elements": "O Si O O O O Si O O O Si O O O Si O O Si O Si O Si O O O Si O Si Si O Si Si O O O O Si O O O O O Si O O O O O Si Si Si Si O O O O O O O O Si O O Si Si Si O O Si O Si O O Hf O Hf Hf Hf Hf O Hf O Hf Hf O O Hf O Hf O Hf O Hf O O Hf O O O Hf O Hf O O O O O O O O O O Hf O O O O O O O O O O O Hf Hf Hf O Hf O O Hf O O O O Hf O Hf O Hf O O O O La O Al O La La O O O O O O O O La La Al La O", "tags": "01010000100110100100010101110100001000111101111011010101101111101001001111221122122112121211222211111221222112212122211112221221111212111222212111111111111111111111", "positions_angstrom": [[2.121, 7.28, 5.136], [6.586, 9.308, 9.667], [10.264, 1.556, 7.87], [9.466, 0.938, 15.274], [2.691, 8.242, 7.625], [8.355, 8.876, 6.69], [4.831, 10.38, 6.019], [0.05, 10.174, 5.91], [4.8, 3.138, 13.322], [6.27, 8.581, 8.258], [0.687, 0.964, 6.647], [2.057, 8.647, 11.882], [3.231, 2.644, 11.451], [10.127, 7.461, 5.507], [0.78, 7.776, 11.302], [0.096, 8.623, 7.922], [5.405, 4.219, 6.285], [5.922, 4.554, 9.706], [1.073, 3.748, 7.475], [0.381, 2.865, 8.63], [3.674, 9.359, 5.441], [8.698, 4.015, 10.629], [3.021, 3.514, 5.612], [7.443, 4.971, 10.164], [0.8, 4.905, 5.152], [5.864, 2.646, 14.437], [6.434, 1.159, 14.278], [2.066, 10.197, 12.39], [0.868, 6.426, 5.719], [7.145, 3.67, 14.278], [1.425, 3.586, 5.9], [3.498, 0.993, 8.242], [4.831, 1.484, 5.545], [4.603, 10.494, 7.612], [5.655, 1.369, 11.268], [6.742, 6.724, 6.528], [9.913, 8.779, 6.46], [4.023, 2.496, 7.844], [3.487, 0.676, 9.802], [0.857, 2.943, 12.431], [8.047, 2.467, 10.958], [10.111, 8.043, 15.245], [6.857, 8.356, 6.772], [4.925, 4.616, 11.015], [0.712, 6.536, 12.286], [9.689, 3.722, 9.367], [7.607, 8.455, 10.596], [1.055, 6.288, 7.338], [3.986, 3.877, 12.151], [8.56, 7.769, 14.811], [1.317, 7.613, 8.228], [8.448, 8.73, 11.974], [0.813, 2.128, 5.497], [9.993, 8.753, 11.422], [2.126, 0.716, 7.389], [1.298, 0.667, 11.365], [1.478, 2.599, 9.728], [6.137, 9.443, 5.776], [6.167, 2.978, 9.265], [1.257, 7.34, 9.813], [4.496, 0.267, 11.009], [9.358, 4.445, 12.017], [6.534, 7.914, 18.21], [5.452, 5.758, 6.899], [6.783, 1.771, 10.171], [3.242, 7.932, 6.107], [4.287, 6.706, 6.292], [5.218, 9.394, 10.548], [4.372, 2.923, 6.301], [5.309, 5.519, 8.505], [1.692, 2.236, 11.267], [8.385, 7.619, 13.167], [3.985, 4.535, 19.877], [0.671, 4.808, 13.284], [2.701, 3.396, 21.843], [4.451, 4.81, 22.329], [2.275, 3.425, 19.617], [4.842, 0.688, 18.818], [4.451, 10.057, 22.343], [6.205, 5.922, 22.049], [6.727, 7.306, 20.027], [9.7, 3.392, 21.848], [0.951, 4.807, 22.329], [2.848, 8.533, 19.795], [0.888, 1.941, 19.921], [2.701, 0.67, 22.047], [10.188, 6.353, 19.434], [4.45, 8.683, 23.815], [9.396, 1.633, 20.09], [7.947, 3.434, 23.802], [6.562, 5.032, 15.788], [5.225, 3.134, 15.839], [9.702, 2.141, 23.431], [2.7, 8.644, 21.859], [4.447, 3.438, 23.8], [0.952, 10.055, 22.343], [5.226, 8.902, 14.257], [3.134, 1.726, 18.726], [0.854, 4.84, 20.232], [0.478, 10.218, 15.531], [8.685, 7.732, 19.593], [7.953, 4.808, 22.333], [0.95, 6.242, 23.86], [7.533, 5.423, 20.066], [4.452, 0.999, 23.86], [6.198, 3.397, 21.845], [6.198, 8.645, 21.86], [4.519, 7.191, 19.748], [9.819, 0.924, 18.249], [0.952, 0.998, 23.861], [0.954, 3.436, 23.8], [0.491, 9.205, 17.332], [2.701, 7.389, 23.439], [4.455, 9.921, 20.295], [7.956, 6.241, 23.863], [9.701, 0.664, 22.052], [6.203, 0.67, 22.049], [7.745, 3.929, 17.008], [1.563, 5.777, 15.009], [4.824, 5.956, 15.134], [8.777, 3.244, 19.213], [9.702, 5.92, 22.045], [9.699, 8.641, 21.858], [4.451, 6.243, 23.859], [6.904, 3.884, 18.823], [7.95, 10.055, 22.345], [6.201, 2.146, 23.43], [1.413, 1.161, 16.505], [1.432, 0.455, 18.433], [3.1, 6.333, 17.399], [1.339, 7.357, 19.029], [2.702, 2.146, 23.429], [8.09, 0.051, 20.17], [2.7, 5.922, 22.044], [6.003, 2.21, 19.162], [2.896, 4.865, 12.853], [1.22, 7.23, 16.728], [7.951, 0.996, 23.865], [9.703, 7.388, 23.439], [0.951, 8.683, 23.815], [6.203, 7.391, 23.44], [7.864, 6.463, 15.453], [7.946, 8.682, 23.816], [2.511, 8.303, 15.552], [7.694, 9.078, 15.338], [8.276, 9.566, 17.967], [10.218, 5.946, 17.543], [6.666, 9.912, 14.107], [1.417, 10.354, 13.808], [4.856, 8.447, 16.568], [3.16, 4.292, 15.986], [3.15, 9.629, 18.121], [1.73, 3.83, 17.736], [5.599, 5.197, 17.756], [1.273, 9.838, 20.164], [7.854, 10.066, 12.695], [3.657, 0.033, 12.359], [7.127, 0.364, 9.425], [5.883, 10.361, 17.382], [3.399, 7.279, 13.738], [8.94, 2.178, 13.44], [4.203, 5.813, 18.694], [10.023, 3.183, 16.941], [10.158, 3.782, 14.672]]}, "structure_after_r2SCAN": {"cell_angstrom": [10.5, 10.5, 29.0], "elements": "O Si O O O O Si O O O Si O O O Si O O Si O Si O Si O O O Si O Si Si O Si Si O O O O Si O O O O O Si O O O O O Si Si Si Si O O O O O O O O Si O O Si Si Si O O Si O Si O O Hf O Hf Hf Hf Hf O Hf O Hf Hf O O Hf O Hf O Hf O Hf O O Hf O O O Hf O Hf O O O O O O O O O O Hf O O O O O O O O O O O Hf Hf Hf O Hf O O Hf O O O O Hf O Hf O Hf O O O O La O Al O La La O O O O O O O O La La Al La O", "tags": "01010000100110100100010101110100001000111101111011010101101111101001001111221122122112121211222211111221222112212122211112221221111212111222212111111111111111111111", "positions_angstrom": [[2.121, 7.28, 5.136], [6.684, 9.331, 9.635], [10.264, 1.556, 7.87], [9.702, 0.836, 15.218], [2.691, 8.242, 7.625], [8.355, 8.876, 6.69], [4.831, 10.38, 6.019], [0.05, 10.174, 5.91], [4.841, 3.063, 13.328], [6.27, 8.581, 8.258], [0.687, 0.964, 6.647], [2.264, 8.644, 11.689], [3.311, 2.646, 11.366], [10.127, 7.461, 5.507], [0.931, 7.766, 11.276], [0.096, 8.623, 7.922], [5.405, 4.219, 6.285], [5.988, 4.561, 9.685], [1.073, 3.748, 7.475], [0.381, 2.865, 8.63], [3.674, 9.359, 5.441], [8.76, 4.056, 10.62], [3.021, 3.514, 5.612], [7.498, 5.004, 10.145], [0.8, 4.905, 5.152], [6.02, 2.578, 14.343], [6.585, 1.096, 14.152], [2.201, 10.16, 12.284], [0.868, 6.426, 5.719], [7.28, 3.598, 14.093], [1.425, 3.586, 5.9], [3.498, 0.993, 8.242], [4.831, 1.484, 5.545], [4.603, 10.494, 7.612], [5.736, 1.419, 11.201], [6.742, 6.724, 6.528], [9.913, 8.779, 6.46], [4.023, 2.496, 7.844], [3.546, 0.648, 9.792], [0.944, 2.932, 12.382], [8.123, 2.502, 10.928], [10.249, 8.056, 15.149], [6.857, 8.356, 6.772], [5.027, 4.589, 11.02], [0.91, 6.588, 12.332], [9.714, 3.755, 9.333], [7.758, 8.468, 10.49], [1.055, 6.288, 7.338], [4.081, 3.826, 12.128], [8.729, 7.735, 14.681], [1.317, 7.613, 8.228], [8.604, 8.72, 11.871], [0.813, 2.128, 5.497], [10.156, 8.756, 11.354], [2.126, 0.716, 7.389], [1.39, 0.652, 11.314], [1.503, 2.578, 9.693], [6.137, 9.443, 5.776], [6.26, 3.003, 9.196], [1.289, 7.251, 9.784], [4.6, 0.292, 10.978], [9.489, 4.51, 11.957], [6.862, 7.868, 18.094], [5.452, 5.758, 6.899], [6.876, 1.803, 10.116], [3.242, 7.932, 6.107], [4.287, 6.706, 6.292], [5.346, 9.422, 10.556], [4.372, 2.923, 6.301], [5.309, 5.519, 8.505], [1.773, 2.22, 11.223], [8.532, 7.587, 13.036], [4.377, 4.406, 19.695], [0.78, 4.801, 13.252], [3.106, 3.275, 21.689], [4.857, 4.689, 22.175], [2.646, 3.321, 19.457], [5.193, 0.598, 18.66], [4.856, 9.936, 22.189], [6.611, 5.801, 21.895], [7.086, 7.193, 19.887], [10.105, 3.271, 21.693], [1.356, 4.686, 22.175], [3.223, 8.421, 19.657], [1.262, 1.849, 19.769], [3.106, 0.549, 21.893], [10.502, 6.259, 19.395], [4.855, 8.562, 23.66], [9.769, 1.534, 19.961], [8.352, 3.314, 23.648], [6.829, 4.95, 15.662], [5.474, 3.049, 15.784], [10.107, 2.02, 23.277], [3.106, 8.523, 21.705], [4.853, 3.317, 23.646], [1.357, 9.935, 22.189], [5.374, 8.843, 14.082], [3.488, 1.621, 18.574], [1.231, 4.724, 20.089], [0.715, 10.094, 15.457], [9.007, 7.667, 19.486], [8.358, 4.687, 22.178], [1.356, 6.121, 23.706], [7.951, 5.319, 19.906], [4.857, 0.878, 23.705], [6.603, 3.277, 21.691], [6.604, 8.524, 21.705], [4.869, 7.073, 19.616], [10.184, 0.822, 18.129], [1.357, 0.877, 23.707], [1.359, 3.315, 23.646], [0.796, 9.075, 17.25], [3.107, 7.268, 23.284], [4.852, 9.812, 20.135], [8.362, 6.121, 23.709], [10.106, 0.544, 21.898], [6.608, 0.549, 21.895], [8.035, 3.806, 16.834], [1.718, 5.719, 14.981], [5.081, 5.87, 14.998], [9.112, 3.126, 19.063], [10.108, 5.799, 21.891], [10.104, 8.52, 21.704], [4.856, 6.122, 23.704], [7.251, 3.788, 18.668], [8.355, 9.934, 22.191], [6.607, 2.025, 23.276], [1.736, 1.021, 16.363], [1.796, 0.35, 18.298], [3.416, 6.252, 17.291], [1.668, 7.242, 18.985], [3.107, 2.025, 23.274], [8.465, -0.031, 20.034], [3.105, 5.801, 21.89], [6.367, 2.107, 19.004], [2.998, 4.806, 12.844], [1.528, 7.113, 16.698], [8.357, 0.876, 23.71], [10.108, 7.267, 23.284], [1.357, 8.562, 23.66], [6.608, 7.27, 23.286], [8.097, 6.393, 15.306], [8.352, 8.561, 23.662], [2.725, 8.22, 15.438], [7.806, 8.996, 15.204], [8.593, 9.476, 17.839], [10.505, 5.874, 17.504], [6.81, 9.856, 13.981], [1.517, 10.184, 13.684], [5.172, 8.362, 16.445], [3.418, 4.223, 15.777], [3.501, 9.506, 17.978], [2.076, 3.736, 17.586], [5.976, 5.174, 17.625], [1.672, 9.744, 20.032], [8.014, 10.053, 12.593], [3.766, 0.084, 12.333], [7.216, 0.389, 9.372], [6.2, 10.287, 17.202], [3.576, 7.252, 13.631], [9.102, 2.088, 13.417], [4.551, 5.716, 18.549], [10.334, 3.068, 16.864], [10.289, 3.734, 14.601]]}, "run_times": ["melt and quench of 2 cells with the learned potential PET-MAD, 64 runs (164 atoms): 2,437 to 4,564 s each on 4 vCPUs (AMD EPYC, Intel Xeon).", "r²SCAN relaxation, 128 runs (164 atoms): 139 to 1,220 s each on 16 vCPUs (AMD EPYC, Intel Xeon).", "HSE06 single point, 4 runs (164 atoms): 522 to 1,167 s each on 16 vCPUs (AMD EPYC, Intel Xeon)."]}